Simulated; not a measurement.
{"material": "Al(111) on Al₂O₃(01−12) (corundum structure)", "family": "metal films on oxides and halides", "design": {"metal": "Al(111)", "substrate": "Al2O3(01-12)"}, "interface": "Al(111) on Al₂O₃(01−12) (corundum structure)", "metal_structure": "fcc", "model": "A clean film on a clean face, at 0 K. It is strained to a common cell with at least six of its atoms to a layer, and never to a smaller one or a multiple of that, even where the two lattices match, so it usually meets the face at many different sites. The work of adhesion is the work to part them, or twice the metal's surface energy if that is less. The contact angle follows from it by the Young–Dupré equation.", "method": "r²SCAN+rVV10 with PAW at 450 eV, in the DFT code. The learned potential PET-MAD searched for the face's reconstruction and the film's placing, and DFT relaxed the lowest that it found, with the ceramic's lower half held and the film's outer layers rigid. There is no dipole correction. Each material's crystal and surface energy, and an insulator's band edges, were calculated once beforehand, and aren't among this design's timed runs.", "check_against_measurements": {"summary": "The work of adhesion was compared with published wetting, mostly read at second hand (Harding 1970, Ogino 1973, Li 1992, Gladkikh 2015, and others). Nearly all is of liquid drops, whose works were divided by 0.78, the median ratio of the liquids' measured tensions to the calculated surface energies. On 46 pairs, changes were 0.73 J/m² off, against 0.84 for predicting none, but changes of substrate alone were no better than predicting none, and Fe, Co and Ni on silica came out about 1 J/m² too low. So the least change is supported only for a change of metal. A single contact angle, fitted to all pairs, does better, at 0.60. Pairs that reacted in the laboratory were left out, though some are allowed here, such as Ti on MgO. The angle was not scored, and the height and the barrier are unchecked. Three pairs that were found later, on Y₂O₃ and BaTiO₃, were missed by 0.4 to 0.6 J/m², and leave those figures nearly as they are. Only 16 of the listed crystals were compared, so the rest are unchecked, as are films of Sb, Bi and compounds.", "properties": {"work of adhesion": {"bar": "missed, with an error in a change of 0.73 J/m² where at most 0.45 was allowed, and 73% of signs right where 80% were needed", "least_change_taken_as_resolved": "0.8 J/m²"}}, "failed": {"a work of adhesion's change between two substrates": "an error in a change of 0.68 J/m², against a bar of 0.45 and 0.60 for predicting no change"}}, "known_limit": "The work to part is the strained film's, while the metal's surface energy is the unstrained one. The contact angle, the cap on the work of adhesion and any interface energy therefore mix the two, and may be biased where the strain changes the film's area by over 5%, as it does in this cell. The size of that bias wasn't calculated.", "work_of_adhesion_J_per_m2": 1.24, "work_to_part_J_per_m2": 1.24, "work_to_part_before_sides_relax_J_per_m2": 1.96, "work_to_part_by_PET_MAD_J_per_m2": 0.93, "given_back_as_sides_relax_J_per_m2": {"film": 0.18, "ceramic": 0.53}, "contact_angle_degrees": 78, "metal_surface_energy_J_per_m2": 1.03, "ceramic_surface_energy_mean_of_both_faces_J_per_m2": 2.17, "first_layer_above_highest_ceramic_atom_angstrom": 2.0, "first_layer_to_nearest_ceramic_atom": {"Al–O": {"least_angstrom": 1.9, "mean_angstrom": 2.44, "film_atoms": 10, "film_atoms_near_the_least": 6, "near_means_within_angstrom": 0.35}, "Al–Al": {"least_angstrom": 2.67, "mean_angstrom": 2.81, "film_atoms": 10, "film_atoms_near_the_least": 10, "near_means_within_angstrom": 0.35}}, "in_the_top_angstrom_of_a_cell_of_the_bare_face": "4 O and 2 Al", "area_angstrom2": 73.0, "film_principal_strains": [0.048, 0.0108], "angle_as_laid_between_film_shortest_in_plane_bond_and_face_shortest_repeat_degrees": 0.0, "k_mesh": [5, 2, 1], "electron_barrier_with_HSE06_edges_eV": 3.14, "ceramic_HSE06_gap_on_its_mesh_eV": 8.16, "barrier_range_over_the_middle_atoms_eV": 0.25, "barrier_definition": "The bulk's HSE06 conduction edge, lined up on the electrostatic potential at the slab's middle atoms, less the slab's r²SCAN+rVV10 Fermi level. The range is the span of those atoms' line-ups. That span is between single sites of a thin, relaxed slab, and isn't the mean's error. In 173 test designs the innermost atoms alone moved the mean by at most about 0.25 eV.", "bulk_HSE06_and_r2SCAN_edges_seconds_on_16_CPUs": 27, "structure_relaxed_by_PET_MAD": {"cell_angstrom": [[0.0, 5.12, 0.0], [-14.256, 0.0, 0.0], [0.0, 0.0, 28.989]], "elements": ["O", "O", "O", "O", "O", "O", "Al", "Al", "Al", "Al", "Al", "Al", "O", "O", "O", "O", "O", "O", "Al", "Al", "Al", "Al", "Al", "Al", "O", "O", "O", "O", "O", "O", "O", "O", "O", "O", "O", "O", "Al", "Al", "Al", "Al", "Al", "Al", "O", "O", "O", "O", "O", "O", "Al", "Al", "Al", "Al", "Al", "Al", "O", "O", "O", "O", "O", "O", "O", "O", "O", "O", "O", "O", "Al", "Al", "Al", "Al", "Al", "Al", "O", "O", "O", "O", "O", "O", "Al", "Al", "Al", "Al", "Al", "Al", "O", "O", "O", "O", "O", "O", "Al", "Al", "Al", "Al", "Al", "Al", "Al", "Al", "Al", "Al", "Al", "Al", "Al", "Al", "Al", "Al", "Al", "Al", "Al", "Al", "Al", "Al", "Al", "Al", "Al", "Al", "Al", "Al", "Al", "Al", "Al", "Al", "Al", "Al", "Al", "Al", "Al", "Al", "Al", "Al"], "positions_angstrom": [[-7.894, 4.013, 5.5], [-3.142, 4.013, 5.5], [-12.646, 4.013, 5.5], [-8.739, 1.453, 5.5], [-3.987, 1.453, 5.5], [-13.491, 1.453, 5.5], [-7.263, 0.559, 5.905], [-2.511, 0.559, 5.905], [-12.015, 0.559, 5.905], [-9.37, 3.12, 5.905], [-4.618, 3.12, 5.905], [-14.122, 3.12, 5.905], [-5.682, 4.595, 6.42], [-0.93, 4.595, 6.42], [-10.434, 4.595, 6.42], [-6.199, 2.035, 6.42], [-1.447, 2.035, 6.42], [-10.951, 2.035, 6.42], [-7.113, 3.477, 7.186], [-2.361, 3.477, 7.186], [-11.865, 3.477, 7.186], [-9.52, 0.916, 7.186], [-4.768, 0.916, 7.186], [-0.016, 0.916, 7.186], [-7.862, 0.176, 7.635], [-3.11, 0.176, 7.635], [-12.614, 0.176, 7.635], [-8.772, 2.736, 7.635], [-4.019, 2.736, 7.635], [-13.524, 2.736, 7.635], [-5.49, 1.002, 8.912], [-0.738, 1.002, 8.912], [-10.242, 1.002, 8.912], [-6.391, 3.562, 8.912], [-1.639, 3.562, 8.912], [-11.143, 3.562, 8.912], [-9.502, 2.791, 9.304], [-4.75, 2.791, 9.304], [-14.254, 2.791, 9.304], [-7.13, 0.23, 9.304], [-2.378, 0.23, 9.304], [-11.882, 0.23, 9.304], [-8.048, 1.672, 9.998], [-3.296, 1.672, 9.998], [-12.8, 1.672, 9.998], [-8.584, 4.233, 9.998], [-3.832, 4.233, 9.998], [-13.336, 4.233, 9.998], [-9.496, 0.56, 10.706], [-4.759, 0.556, 10.69], [-14.255, 0.554, 10.665], [-7.137, 3.12, 10.706], [-2.379, 3.115, 10.664], [-11.874, 3.116, 10.69], [-5.495, 2.344, 11.083], [-0.731, 2.349, 11.043], [-10.235, 2.345, 11.093], [-6.398, 4.904, 11.092], [-1.645, 4.908, 11.043], [-11.138, 4.903, 11.082], [-7.85, 3.198, 12.445], [-3.119, 3.203, 12.374], [-12.594, 3.204, 12.414], [-8.783, 0.638, 12.445], [-4.04, 0.644, 12.413], [-13.514, 0.643, 12.375], [-7.119, 4.993, 12.801], [-2.403, 5.0, 12.71], [-11.883, 4.981, 12.773], [-9.516, 2.432, 12.802], [-4.752, 2.42, 12.775], [0.023, 2.439, 12.711], [-5.649, 3.851, 13.561], [-0.915, 3.864, 13.412], [-10.467, 3.858, 13.569], [-6.167, 1.297, 13.568], [-1.462, 1.304, 13.412], [-10.984, 1.291, 13.56], [-7.109, 2.768, 14.249], [-2.338, 2.79, 14.083], [-11.946, 2.769, 14.266], [-9.527, 0.208, 14.252], [-4.69, 0.208, 14.269], [-14.299, 0.229, 14.088], [-7.859, 4.536, 14.57], [-3.0, 4.529, 14.497], [-12.747, 4.51, 14.574], [-8.774, 1.976, 14.569], [-3.885, 1.949, 14.573], [-13.633, 1.969, 14.498], [-14.571, 7.229, 16.228], [-13.028, 4.647, 16.465], [-17.854, 7.208, 16.463], [-16.317, 4.669, 16.224], [-20.576, 7.324, 16.863], [-19.147, 4.713, 16.911], [-23.309, 7.261, 16.432], [-21.83, 4.699, 16.431], [-25.995, 7.269, 16.907], [-24.566, 4.764, 16.867], [-14.724, 3.802, 18.748], [-13.392, 6.361, 18.864], [-17.498, 3.801, 18.866], [-16.164, 6.362, 18.753], [-20.468, 3.853, 19.025], [-18.988, 6.435, 18.984], [-23.235, 3.796, 18.947], [-21.911, 6.356, 18.945], [-26.157, 3.871, 18.986], [-24.678, 6.416, 19.026], [-14.734, 5.524, 21.186], [-13.308, 2.964, 21.186], [-17.585, 5.524, 21.186], [-16.159, 2.964, 21.186], [-20.436, 5.524, 21.186], [-19.01, 2.964, 21.186], [-23.287, 5.524, 21.186], [-21.862, 2.964, 21.186], [-26.138, 5.524, 21.186], [-24.713, 2.964, 21.186], [-14.733, 7.231, 23.489], [-13.308, 4.671, 23.489], [-17.585, 7.231, 23.489], [-16.159, 4.671, 23.489], [-20.436, 7.231, 23.489], [-19.01, 4.671, 23.489], [-23.287, 7.231, 23.489], [-21.862, 4.671, 23.489], [-26.138, 7.231, 23.489], [-24.713, 4.671, 23.489]]}, "structure_relaxed_by_DFT": {"cell_angstrom": [[0.0, 5.12, 0.0], [-14.256, 0.0, 0.0], [0.0, 0.0, 28.989]], "elements": ["O", "O", "O", "O", "O", "O", "Al", "Al", "Al", "Al", "Al", "Al", "O", "O", "O", "O", "O", "O", "Al", "Al", "Al", "Al", "Al", "Al", "O", "O", "O", "O", "O", "O", "O", "O", "O", "O", "O", "O", "Al", "Al", "Al", "Al", "Al", "Al", "O", "O", "O", "O", "O", "O", "Al", "Al", "Al", "Al", "Al", "Al", "O", "O", "O", "O", "O", "O", "O", "O", "O", "O", "O", "O", "Al", "Al", "Al", "Al", "Al", "Al", "O", "O", "O", "O", "O", "O", "Al", "Al", "Al", "Al", "Al", "Al", "O", "O", "O", "O", "O", "O", "Al", "Al", "Al", "Al", "Al", "Al", "Al", "Al", "Al", "Al", "Al", "Al", "Al", "Al", "Al", "Al", "Al", "Al", "Al", "Al", "Al", "Al", "Al", "Al", "Al", "Al", "Al", "Al", "Al", "Al", "Al", "Al", "Al", "Al", "Al", "Al", "Al", "Al", "Al", "Al"], "positions_angstrom": [[-7.894, 4.013, 5.5], [-3.142, 4.013, 5.5], [-12.646, 4.013, 5.5], [-8.739, 1.453, 5.5], [-3.987, 1.453, 5.5], [-13.491, 1.453, 5.5], [-7.263, 0.559, 5.905], [-2.511, 0.559, 5.905], [-12.015, 0.559, 5.905], [-9.37, 3.12, 5.905], [-4.618, 3.12, 5.905], [-14.122, 3.12, 5.905], [-5.682, 4.595, 6.42], [-0.93, 4.595, 6.42], [-10.434, 4.595, 6.42], [-6.199, 2.035, 6.42], [-1.447, 2.035, 6.42], [-10.951, 2.035, 6.42], [-7.113, 3.477, 7.186], [-2.361, 3.477, 7.186], [-11.865, 3.477, 7.186], [-9.52, 0.916, 7.186], [-4.768, 0.916, 7.186], [-0.016, 0.916, 7.186], [-7.862, 0.176, 7.635], [-3.11, 0.176, 7.635], [-12.614, 0.176, 7.635], [-8.772, 2.736, 7.635], [-4.019, 2.736, 7.635], [-13.524, 2.736, 7.635], [-5.49, 1.002, 8.912], [-0.738, 1.002, 8.912], [-10.242, 1.002, 8.912], [-6.391, 3.562, 8.912], [-1.639, 3.562, 8.912], [-11.143, 3.562, 8.912], [-9.502, 2.791, 9.304], [-4.75, 2.791, 9.304], [-14.254, 2.791, 9.304], [-7.13, 0.23, 9.304], [-2.378, 0.23, 9.304], [-11.882, 0.23, 9.304], [-8.048, 1.672, 9.998], [-3.296, 1.672, 9.998], [-12.8, 1.672, 9.998], [-8.584, 4.233, 9.998], [-3.832, 4.233, 9.998], [-13.336, 4.233, 9.998], [-9.496, 0.556, 10.715], [-4.759, 0.554, 10.699], [-14.253, 0.552, 10.672], [-7.137, 3.117, 10.715], [-2.379, 3.112, 10.672], [-11.874, 3.114, 10.699], [-5.492, 2.342, 11.072], [-0.73, 2.348, 11.031], [-10.232, 2.343, 11.081], [-6.4, 4.904, 11.081], [-1.646, 4.908, 11.031], [-11.14, 4.902, 11.072], [-7.853, 3.195, 12.435], [-3.118, 3.2, 12.363], [-12.594, 3.201, 12.404], [-8.78, 0.635, 12.435], [-4.038, 0.641, 12.404], [-13.514, 0.64, 12.363], [-7.113, 4.992, 12.802], [-2.399, 5.001, 12.706], [-11.884, 4.979, 12.777], [-9.52, 2.432, 12.802], [-4.749, 2.419, 12.777], [0.023, 2.441, 12.706], [-5.647, 3.86, 13.528], [-0.915, 3.874, 13.379], [-10.466, 3.866, 13.544], [-6.167, 1.306, 13.544], [-1.461, 1.314, 13.379], [-10.986, 1.299, 13.528], [-7.117, 2.77, 14.229], [-2.336, 2.794, 14.069], [-11.953, 2.766, 14.255], [-9.516, 0.21, 14.229], [-4.679, 0.205, 14.255], [-14.296, 0.234, 14.069], [-7.853, 4.538, 14.555], [-2.989, 4.538, 14.478], [-12.748, 4.515, 14.553], [-8.78, 1.978, 14.556], [-3.884, 1.955, 14.553], [-13.643, 1.978, 14.478], [-14.61, 7.229, 16.248], [-13.093, 4.63, 16.456], [-17.796, 7.189, 16.456], [-16.281, 4.669, 16.248], [-20.536, 7.325, 16.797], [-19.141, 4.706, 16.842], [-23.296, 7.246, 16.435], [-21.85, 4.686, 16.434], [-26.005, 7.266, 16.842], [-24.609, 4.765, 16.797], [-14.717, 3.793, 18.675], [-13.395, 6.326, 18.774], [-17.495, 3.766, 18.774], [-16.172, 6.354, 18.678], [-20.497, 3.856, 18.935], [-18.989, 6.421, 18.913], [-23.217, 3.76, 18.826], [-21.93, 6.32, 18.826], [-26.158, 3.86, 18.913], [-24.649, 6.417, 18.936], [-14.732, 5.538, 21.099], [-13.306, 2.978, 21.099], [-17.583, 5.538, 21.099], [-16.158, 2.978, 21.099], [-20.434, 5.538, 21.099], [-19.009, 2.978, 21.099], [-23.286, 5.538, 21.099], [-21.86, 2.978, 21.099], [-26.137, 5.538, 21.099], [-24.711, 2.978, 21.099], [-14.732, 7.245, 23.402], [-13.306, 4.684, 23.402], [-17.583, 7.245, 23.402], [-16.158, 4.684, 23.402], [-20.434, 7.245, 23.402], [-19.009, 4.684, 23.402], [-23.286, 7.245, 23.402], [-21.86, 4.684, 23.402], [-26.137, 7.245, 23.402], [-24.711, 4.684, 23.402]]}, "run_times": ["search of a film's placings with PET-MAD (130 atoms): 74 s on 16 vCPUs (Intel Xeon).", "r²SCAN+rVV10 relaxation of a slab, 5 runs (40 to 130 atoms): 30 to 354 s each on 16 vCPUs (AMD EPYC, Intel Xeon).", "r²SCAN+rVV10 levels of a slab (130 atoms): 41 s on 16 vCPUs (Intel Xeon)."]}